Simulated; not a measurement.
{"title": "H₂(g) + Cl* → H* + HCl(g), at a surface Al atom on AlSb(110)", "sort": "exchange with a surface group", "process": "epitaxy on AlSb from the vapour, or its doping, pretreatment or contamination", "equation": "H₂(g) + Cl* → H* + HCl(g)", "surface": "AlSb(110): unreconstructed, and the face of cleavage rather than the usual one of growth. It is clean but for the reacting site. The site is two bonded surface atoms (Al and Sb), of which the first bears Cl and the second H. The step takes place at the first of those two atoms. In the equation, * marks a group on the surface.", "molecules": ["hydrogen"], "series": [{"series": "exchange with a surface group, as the crystal changes (reaction: H₂(g) + Cl* → H* + HCl(g); face: (110); cover of the other sites: none; other atom's group: H)", "what_changes": "the crystal", "here": "AlSb, at a surface Al atom"}, {"series": "exchange with a surface group, as the reaction changes (crystal: AlSb; face: (110); cover of the other sites: none; other atom's group: H; at a surface Al atom)", "what_changes": "the reaction", "here": "H₂(g) + Cl* → H* + HCl(g)"}], "method": {"slab": "The slab has 5 atomic layers, and was built at the bulk's r²SCAN+rVV10 lattice constants. Its lowest layer is held, as is the underside's ending of H. The top's reconstruction and cover were chosen, and weren't tested against others. For this record DFT relaxed all but the 24 held atoms of the slab's 74 (Al₃₀Sb₃₀H₁₃Cl), in a periodic cell of 13.06 by 12.32 Å at 90° (1.61 nm²) that is 30 Å high.", "dft": "Plane-wave PAW DFT in our DFT code, with a cutoff of 510 eV (around which the plane waves fade out), a 2×2 mesh of k-points shifted from Γ by 0.5 and 0.5 of a step, Gaussian smearing of 0.02 eV and a dipole correction. Each gas is one molecule in a box, at the same cutoff. Structures were converged on r²SCAN+rVV10's own forces, to 0.03 eV/Å unless a doubt says otherwise, by our optimiser, in which a learned potential only chooses the next point. Each energy is then a single point with a search for lower electronic states, magnetic ones included. The values in HSE06-D3(BJ), rev-vdW-DF2, RPBE and ωB97M-V are such single points on r²SCAN+rVV10's structures, and not those methods' own minima or saddles. RPBE has no dispersion term, so can put a state that dispersion binds, as it does a large adsorbed molecule, far too high.", "search": "Paths were searched with the potential PET-MAD (PET-MAD-S 1.6, learned from r²SCAN without spin), with D3(BJ) added. From 1 choice of reacting atoms it relaxed 99 poses with the bonds half made, tried to climb from 6 of them to saddles, and drove the bonds from 10 other starts, and found 6 paths, repeats included. One of the lowest paths was then tried in DFT. Each saddle has a negative curvature in DFT, and was followed down on both sides. A lower path, or another reaction altogether, may exist. Any barrier between the gas and the path's start wasn't searched for in DFT.", "zero_point_terms": "They are harmonic, from the vibrations of 8 atoms at and around the reacting bonds, with all the others held. Each is for r²SCAN+rVV10's own states, and needn't suit a method whose value is between others.", "warnings": "The optimiser's points go through the program's interface for dynamics, which can warn of a trajectory's energy whenever the search jumps to an unrelated structure. A real change of electronic state at a given structure shows against its single point, and is then listed as a doubt."}, "known_errors": ["This sort of step hasn't been checked against measurements. Where 17 of our saddles' energies from the gas were set against experiments, mostly for small molecules on silicon and metals, r²SCAN+rVV10 was off by 0.38 eV on average (70% of their mean size), and too low in 16. On the same structures the error was 0.30 eV (55%) in rev-vdW-DF2, 0.28 eV (51%) in RPBE.", "In 94 random steps of this kind, a second search with two to four times the tries found a path more than 0.1 eV lower, or one with no barrier, in 6, where barriers averaged 1.0 eV. Six slower ones hadn't ended, and neither search can find a mechanism that wasn't among its routes.", "On our structures, mostly of non-metals, VASP's single points repeated 133 of r²SCAN+rVV10's barriers to 0.008 eV on average (1% of their mean size), and 159 reaction energies to 0.012 eV (1%). A finer k-mesh moved such values by under 0.01 eV on average (under 1%), and by 0.17 eV at most.", "Energies are electronic ones, extrapolated to no smearing, with no zero-point, thermal or entropy terms and no spin–orbit coupling. They hold for this slab and coverage, and the slab's size wasn't varied for this case."], "reacting_bonds": {"site_and_mechanism": "the molecule's H atom bonds to the surface group's Cl atom, and the rest of the molecule stays on the surface", "bonds_to_form": ["H76–Cl74"], "bonds_to_break": ["H75–H76"], "pairs_that_the_search_drew_together": ["H75–Al8"], "bonds_free_to_break_or_stay": ["Al8–Cl74"]}, "outcome": "One saddle was found on the path. After that the atoms had to be dragged into the product's bonding, and fell out of it when they were let go, so the path's end is no minimum.", "values": [{"quantity": "barrier"}, {"quantity": "saddle's energy from the gas"}, {"quantity": "largest rise", "definition": "Each method's own largest rise from one state to a later one, between the reactants and the products, among the states that it calculated. In r²SCAN+rVV10 it's from the path's start to the saddle.", "eV": {"r²SCAN+rVV10": 1.78, "HSE06-D3(BJ)": 1.83, "rev-vdW-DF2": 1.71, "RPBE": 1.67, "ωB97M-V": 2.05}, "agreement": "The slab's 4 methods with dispersion span 0.34 eV, or 19% of r²SCAN+rVV10's value.", "zero_point_term_to_add_eV": {"r²SCAN+rVV10": 0.02}}, {"quantity": "adsorption energy", "definition": "The energy of intermediate 1 less that of the reactants apart. It's negative where the gas binds. The value includes a change of the surface's own, in which Al8–Cl74 parted. But that state lies past the path's highest saddle, so it isn't the one in which the gas first binds. Only places near the reacting sites were searched.", "eV": {"r²SCAN+rVV10": -0.11, "HSE06-D3(BJ)": -0.16, "rev-vdW-DF2": -0.07, "RPBE": 0.04, "ωB97M-V": -0.16}, "agreement": "The slab's 4 methods with dispersion agree on the sign, and span 0.09 eV, or 82% of r²SCAN+rVV10's value. RPBE, without dispersion, has the opposite sign to r²SCAN+rVV10.", "zero_point_term_to_add_eV": {"r²SCAN+rVV10": 0.06}}, {"quantity": "reaction energy", "definition": "The energy of the products apart less that of the reactants apart. It's negative where the step releases energy. The surface after was relaxed from this path's end, and may not be in its lowest form.", "eV": {"r²SCAN+rVV10": 1.58, "HSE06-D3(BJ)": 1.56, "rev-vdW-DF2": 1.51, "RPBE": 1.31, "ωB97M-V": 1.54}, "agreement": "The slab's 4 methods with dispersion agree on the sign, and span 0.07 eV, or 4% of r²SCAN+rVV10's value. RPBE, without dispersion, has the same sign as r²SCAN+rVV10.", "zero_point_term_to_add_eV": {"r²SCAN+rVV10": 0.05}}], "notes": ["Where two minima follow each other on the path, the saddle between them wasn't located. They can differ in conformation or in bonding."], "states": {"about": "All of these are r²SCAN+rVV10's, unless a key names another method. An atom's number is its place in the cell, and a bonded neighbour is any atom within about 1.3 times the sum of the covalent radii, which at a saddle can be a mere contact. Energies count from the surface before the step, with any arriving gas far away. An imaginary wavenumber is from DFT's curvature along a direction that the optimiser's model gave, so its size is a lower limit. Stiff vibrations are the harmonic ones above 1300 cm⁻¹, of the atoms around the reacting bonds alone. A slab's gap and edges are those of the whole thin slab at its k-points, surface states and underside included, so they aren't the material's own. Those points omit Γ, so they can overstate even the slab's gap, and serve only to compare states. Where a molecule has no bound empty level, its LUMO is a state of its box. The dipole is the whole cell's, and is positive where its positive end is on top.", "in_order": [{"state": "the surface before the step", "is": "a minimum", "lengths_Å": {"Al8–Cl74": 2.13}, "stiff_vibrations_per_cm": [1947], "bonded_neighbours_Å": {"Al8": "Cl74 2.13, Sb5 2.66, Sb20 2.67, Sb4 2.75", "Cl74": "Al8 2.13"}, "bader_charges_e": {"Al8": 2.02, "Cl74": -0.85}, "gap_eV": {"r²SCAN+rVV10": 1.5, "HSE06-D3(BJ)": 1.83}, "band_edges_from_the_vacuum_eV": {"r²SCAN+rVV10": {"highest_filled": -5.49, "lowest_empty": -3.99}, "HSE06-D3(BJ)": {"highest_filled": -5.66, "lowest_empty": -3.83}}, "dipole_e_Å": 0.0}, {"state": "the arriving gas", "is": "a molecule of H₂", "lengths_Å": {"H75–H76": 0.74}, "stiff_vibrations_per_cm": [4431], "bonded_neighbours_Å": {"H75": "H76 0.74", "H76": "H75 0.74"}, "bader_charges_e": {"H75": 0.0, "H76": 0.0}, "homo_lumo_gap_eV": {"r²SCAN+rVV10": 10.91, "HSE06-D3(BJ)": 11.48}}, {"state": "the path's start", "is": "a minimum", "energy_eV": -0.1, "lengths_Å": {"H76–Cl74": 3.92, "H75–H76": 0.75, "H75–Al8": 4.72, "Al8–Cl74": 2.13}, "stiff_vibrations_per_cm": [1948, 4285], "bonded_neighbours_Å": {"Al8": "Cl74 2.13, Sb5 2.66, Sb20 2.67, Sb4 2.75", "Cl74": "Al8 2.13", "H75": "H76 0.75", "H76": "H75 0.75"}, "bader_charges_e": {"Al8": 2.02, "Cl74": -0.86, "H75": -0.01, "H76": -0.01, "sum over the atoms from the gas": -0.02}, "gap_eV": {"r²SCAN+rVV10": 1.52, "HSE06-D3(BJ)": 1.86}, "dipole_e_Å": 0.05}, {"state": "the saddle", "is": "a saddle", "energy_eV": 1.67, "lengths_Å": {"H76–Cl74": 1.61, "H75–H76": 0.98, "H75–Al8": 1.72, "Al8–Cl74": 2.79}, "angles_deg": {"H75–H76–Cl74": 166, "Al8–Cl74–H76": 42}, "imaginary_wavenumber_per_cm": 442, "stiff_vibrations_per_cm": [1509, 1809, 1979], "bonded_neighbours_Å": {"Al8": "H75 1.72, H76 1.94, Sb5 2.65, Sb4 2.71, Sb20 2.72, Cl74 2.79", "Cl74": "H76 1.61, Al8 2.79", "H75": "H76 0.98, Al8 1.72", "H76": "H75 0.98, Cl74 1.61, Al8 1.94"}, "bader_charges_e": {"Al8": 1.97, "Cl74": -0.62, "H75": -0.51, "H76": 0.27}, "gap_eV": {"r²SCAN+rVV10": 1.53, "HSE06-D3(BJ)": 1.86}, "dipole_e_Å": -0.23}, {"state": "intermediate 1", "is": "a minimum", "energy_eV": -0.11, "lengths_Å": {"H76–Cl74": 3.88, "H75–H76": 0.75, "H75–Al8": 2.4, "Al8–Cl74": 5.25}, "stiff_vibrations_per_cm": [1945, 4229], "bonded_neighbours_Å": {"Al8": "Sb5 2.61, Sb20 2.62, Sb4 2.67", "Cl74": "Al7 2.13", "H75": "H76 0.75", "H76": "H75 0.75"}, "bader_charges_e": {"Al8": 1.73, "Cl74": -0.86, "H75": -0.02, "H76": 0.0}, "gap_eV": {"r²SCAN+rVV10": 1.54, "HSE06-D3(BJ)": 1.88}, "dipole_e_Å": 0.08, "other_bonds_since_the_reactants": "Al7–Cl74 formed"}, {"state": "the path's end", "is": "no minimum, but the point to which the atoms were dragged", "energy_eV": 0.75, "lengths_Å": {"H76–Cl74": 1.66, "H75–H76": 1.01, "H75–Al8": 1.82, "Al8–Cl74": 3.99}, "other_bonds_since_the_reactants": "Al7–Cl74 formed"}, {"state": "the surface after the step", "is": "a minimum", "lengths_Å": {"H75–Al8": 1.59}, "stiff_vibrations_per_cm": [1890, 1944], "bonded_neighbours_Å": {"Al8": "H75 1.59, Sb5 2.67, Sb20 2.68, Sb4 2.76", "H75": "Al8 1.59"}, "bader_charges_e": {"Al8": 1.97, "H75": -0.73}, "gap_eV": {"r²SCAN+rVV10": 1.51, "HSE06-D3(BJ)": 1.84}, "band_edges_from_the_vacuum_eV": {"r²SCAN+rVV10": {"highest_filled": -5.37, "lowest_empty": -3.87}, "HSE06-D3(BJ)": {"highest_filled": -5.54, "lowest_empty": -3.7}}, "dipole_e_Å": 0.12}, {"state": "the leaving gas", "is": "a molecule of HCl", "lengths_Å": {"H76–Cl74": 1.28}, "stiff_vibrations_per_cm": [2970], "bonded_neighbours_Å": {"Cl74": "H76 1.28", "H76": "Cl74 1.28"}, "bader_charges_e": {"Cl74": -0.29, "H76": 0.29}, "homo_lumo_gap_eV": {"r²SCAN+rVV10": 7.77, "HSE06-D3(BJ)": 8.29}}]}, "structures": {"about": "Positions in Å of the reacting groups and the atoms that hold them, with the vacuum along +z. The slab is periodic in its plane, so two bonded atoms may be printed a cell apart. The minima and saddles are r²SCAN+rVV10's.", "the path's start": "Sb4 2.22 4.66 15.94; Sb5 6.53 4.29 16.39; Al8 4.58 6.07 16.14; Sb20 4.37 7.59 13.95; Cl74 4.42 7.29 17.89; H75 8.84 7.49 17.57; H76 8.34 7.03 17.88", "the saddle": "Sb4 2.18 4.67 15.96; Sb5 6.56 4.29 16.44; Al8 4.54 5.99 16.20; Sb20 4.37 7.55 13.98; Cl74 4.05 5.59 18.93; H75 4.56 7.40 17.19; H76 4.36 6.82 17.95", "the surface after the step": "Sb4 2.23 4.67 15.95; Sb5 6.52 4.31 16.40; Al8 4.56 6.12 16.19; Sb20 4.37 7.58 13.96; H75 4.38 7.03 17.48"}, "run_times": ["relaxations with the learned potential PET-MAD and D3(BJ) (74 atoms): 24 s on 8 vCPUs (AMD EPYC).", "search for the step's paths with the learned potential PET-MAD and D3(BJ) (76 atoms): 2,068 s on 16 vCPUs (AMD EPYC).", "r²SCAN+rVV10 relaxation in our DFT code, with the learned potential PET-MAD choosing the steps, 5 runs (74 to 76 atoms): 62 to 136 s each on 16 vCPUs (AMD EPYC, Intel Xeon).", "r²SCAN+rVV10 single point in our DFT code, with a search for lower electronic states, 9 runs (74 to 76 atoms): 103 to 539 s each on 16 vCPUs (AMD EPYC, Intel Xeon).", "r²SCAN+rVV10 relaxation of a molecule in our DFT code, with the learned potential PET-MAD choosing the steps, 2 runs (2 atoms): 15 to 30 s each on 8 vCPUs (AMD EPYC, Intel Xeon).", "r²SCAN+rVV10 single point of a molecule in our DFT code, with a search for lower electronic states, 2 runs (2 atoms): 14 to 18 s each on 8 vCPUs (AMD EPYC).", "r²SCAN+rVV10 search for saddles and their ends in our DFT code, with the learned potential PET-MAD choosing the steps (76 atoms): 3,533 s on 16 vCPUs (Intel Xeon).", "rev-vdW-DF2 single point of a molecule in our DFT code, with a search for lower electronic states, 2 runs (2 atoms): 9 to 13 s each on 8 vCPUs (AMD EPYC).", "RPBE single point of a molecule in our DFT code, with a search for lower electronic states, 2 runs (2 atoms): 6 to 7 s each on 8 vCPUs (AMD EPYC).", "HSE06-D3(BJ) single point of a molecule in our DFT code, with a search for lower electronic states, 2 runs (2 atoms): 9 to 13 s each on 8 vCPUs (AMD EPYC).", "ωB97M-V single point of a molecule in our DFT code, with a search for lower electronic states, 2 runs (2 atoms): 22 to 58 s each on 8 vCPUs (AMD EPYC, Intel Xeon).", "rev-vdW-DF2 single point in our DFT code, with a search for lower electronic states (74 atoms): 188 s on 16 vCPUs (Intel Xeon).", "RPBE single point in our DFT code, with a search for lower electronic states (74 atoms): 134 s on 16 vCPUs (Intel Xeon).", "HSE06-D3(BJ) single point in our DFT code, with a search for lower electronic states (74 atoms): 21 s on one H100.", "ωB97M-V single point in our DFT code, with a search for lower electronic states (74 atoms): 71 s on one H100.", "rev-vdW-DF2 single points on 4 structures in our DFT code, with a search for lower electronic states (76 atoms): 335 s on 16 vCPUs (AMD EPYC).", "RPBE single points on 4 structures in our DFT code, with a search for lower electronic states (76 atoms): 844 s on 16 vCPUs (Intel Xeon).", "HSE06-D3(BJ) single points on 4 structures in our DFT code, with a search for lower electronic states (76 atoms): 86 s on one H100.", "ωB97M-V single points on 4 structures in our DFT code, with a search for lower electronic states (76 atoms): 285 s on one H100.", "r²SCAN+rVV10 force constants by finite differences in our DFT code, 5 runs (74 to 76 atoms): 597 to 1,903 s each on 16 vCPUs (AMD EPYC, Intel Xeon).", "r²SCAN+rVV10 force constants by finite differences in our DFT code, 2 runs (2 atoms): 22 to 25 s each on 8 vCPUs (AMD EPYC)."]}